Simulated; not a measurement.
{"formula": "C18H32N8O2", "space_group": "P-1", "property": "orbital make-up of the electronic states", "method": {"name": "r²SCAN+rVV10, with Löwdin's projections of the states", "program": "our DFT code", "known_error": "In our tests on 61 crystals, our DFT code and VASP agreed within 0.05 eV on a centre and 1 point on a share nine times in ten, but another choice of orbitals often changes a share by 10 to 60% of itself, and typically moves a centre by 0.1 eV, or by 0.3 for an early metal's d and 0.7 for a metal's p."}, "notes": ["Our DFT code projects the states on free atoms' orbitals, made orthogonal by Löwdin's method, and our own script averages over energy, so counts and shares are approximate.", "A shell's centre is the mean energy of the middle 80% of its filled states, over all its element's atoms, and its marks are the means around their 10% and 90% points. Its count includes its share of the bonds, so a formally empty shell has one too.", "Energies are from the valence-band top, and states are counted down to −12 eV. A shell may have gaps between its marks, so its centre is a mean and needn't be a level. Weight in a distant band can pull a mark far out, and the centre too.", "The shares of the highest filled and the lowest empty state are means over any states that are degenerate with them. Those within 0.3 eV can differ, since a flatter band nearby can outweigh that state.", "The rest of the states lies in shells that aren't named, such as most elements' outer s, or in no orbital, as between the atoms.", "The remaining notes are on the crystal's structure and ground state.", "In a crystal of molecules, the gap in r²SCAN+rVV10 was typically 35 to 45% narrower than by G₀W₀ in our tests."], "caution": "Some of these results are doubtful; see the notes after them.", "structure": {"cell": {"a": 7.487, "b": 8.26, "c": 8.736, "alpha": 101.66, "beta": 102.62, "gamma": 101.91}, "sites": [["C", "2i", 0.0212, 0.1601, 0.2071], ["C", "2i", 0.0947, 0.0165, 0.2595], ["C", "2i", 0.1744, 0.2948, 0.18], ["C", "2i", 0.2251, 0.857, 0.6297], ["C", "2i", 0.2737, 0.7464, 0.4915], ["C", "2i", 0.3426, 0.4989, 0.8824], ["C", "2i", 0.3781, 0.6229, 0.0395], ["C", "2i", 0.3918, 0.9277, 0.7796], ["C", "2i", 0.4512, 0.3848, 0.8452], ["H", "2i", 0.0169, 0.0834, 0.7268], ["H", "2i", 0.0524, 0.2934, 0.4436], ["H", "2i", 0.0952, 0.889, 0.9037], ["H", "2i", 0.0952, 0.6456, 0.6987], ["H", "2i", 0.1178, 0.3976, 0.1448], ["H", "2i", 0.1572, 0.9554, 0.1697], ["H", "2i", 0.1534, 0.6946, 0.3836], ["H", "2i", 0.1793, 0.9627, 0.5907], ["H", "2i", 0.2054, 0.0673, 0.3748], ["H", "2i", 0.2285, 0.2362, 0.0822], ["H", "2i", 0.2932, 0.3494, 0.2896], ["H", "2i", 0.3214, 0.6402, 0.5284], ["H", "2i", 0.3592, 0.0081, 0.8797], ["H", "2i", 0.3893, 0.8218, 0.4577], ["H", "2i", 0.4398, 0.8239, 0.8212], ["H", "2i", 0.5077, 1.008, 0.7505], ["O", "2i", 0.2762, 0.7174, 0.0674], ["N", "2i", 0.0574, 0.7514, 0.6655], ["N", "2i", 0.2019, 0.4745, 0.749], ["N", "2i", 0.2236, 0.3503, 0.6353], ["N", "2i", 0.3723, 0.2934, 0.6899]], "relaxed_in": "r²SCAN+rVV10", "starting_structure": "a measured one from the Crystallography Open Database"}, "values": {"filled_shells": {"C 2p": {"electrons_per_atom": 2.9, "centre_eV": -4.36, "lower_mark_eV": -8.7, "upper_mark_eV": -1.6}, "H 1s": {"electrons_per_atom": 0.7, "centre_eV": -4.87, "lower_mark_eV": -10.6, "upper_mark_eV": -2.3}, "O 2p": {"electrons_per_atom": 4.6, "centre_eV": -2.77, "lower_mark_eV": -5.9, "upper_mark_eV": 0.0}, "N 2p": {"electrons_per_atom": 3.4, "centre_eV": -4.06, "lower_mark_eV": -9.1, "upper_mark_eV": -0.6}}, "shares_within_0.3_eV_of_the_valence_band_top_percent": {"O 2p": 43, "C 2p": 32, "N 2p": 22, "the rest": 3}, "shares_within_0.3_eV_of_the_conduction_band_bottom_percent": {"C 2p": 45, "O 2p": 31, "N 2p": 21, "H 1s": 1, "the rest": 3}, "shares_of_the_highest_filled_state_percent": {"O 2p": 66, "C 2p": 21, "N 2p": 9, "H 1s": 1, "the rest": 3}, "shares_of_the_lowest_empty_state_percent": {"C 2p": 45, "O 2p": 32, "N 2p": 20, "H 1s": 1, "the rest": 3}}, "ground_state": {"method": "r²SCAN+rVV10", "program": "our DFT code", "energy_above_hull_meV_per_atom": 167, "magnetic_order": "none"}, "notes_on_the_results": {"notes": ["What a shell has below the lowest energy that is counted, as in the 2s bands of N, O and F, is left out, so its count can be short. That limit may run through a band here, so the marks and centres of H 1s may depend on it."]}, "run_times": {"this_property": ["Our DFT code, r²SCAN+rVV10 single point with density of states (60 atoms, 48 k-points, 392-point k-mesh for the density of states): 63 s on 16 vCPUs (AMD EPYC)."]}}